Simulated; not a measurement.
{"formula": "CaAs2O6", "space_group": "P-31m", "property": "Seebeck coefficient against doping and temperature", "of": {"carriers": "electrons"}, "method": {"name": "Boltzmann equation at a constant relaxation time, on r²SCAN's bands with spin–orbit coupling", "program": "The DFT code and BoltzTraP2 26.3.1"}, "notes": ["BoltzTraP2 interpolated the bands from 85 k-points that symmetry leaves distinct, and misses further points near the edges by about 3 meV.", "Each mass is that of one parabolic band with as many electrons and the same conductivity or Seebeck coefficient.", "The values without an axis are for grains of all orientations side by side.", "While one sign of carrier conducts, the coefficient depends on how the relaxation time changes with energy, and not on its length. The second set of values has scattering in proportion to the density of states, which in doped crystals missed measurements by more, nearly always falling short, and sometimes had the wrong sign.", "The highest power factor is sought among the dopings of 10¹⁷ to 10²¹ per cm³ that give the coefficient the carriers' own sign, and leave the Fermi level within 0.5 eV of the gap.", "Doping only moves the Fermi level in the static crystal's bands, which is crude at 10²¹ per cm³. Phonon drag and polarons are left out, and whether the crystal can be so doped or so heated isn't calculated.", "The remaining notes are on the crystal's structure and ground state.", "The gap in r²SCAN is typically 20 to 30% too narrow, by our tests."], "caution": "Some of these results are doubtful; see the notes after them.", "structure": {"cell": {"a": 4.841, "c": 5.098}, "sites": [["Ca", "1a", 0, 0, 0], ["As", "2d", "1/3", "2/3", 0.5], ["O", "6k", 0.3769, 0, 0.2981]], "relaxed_in": "r²SCAN", "starting_structure": "a calculated one from the Materials Project"}, "values": {"net_doping_per_cm3": [1e+18, 1e+19, 1e+20, 1e+21], "seebeck_coefficient_microvolt_per_K": {"300 K": [-401, -210, -68, null], "600 K": [-492, -297, -124, null], "900 K": [-547, -350, -167, null]}, "seebeck_coefficient_with_scattering_by_density_of_states_microvolt_per_K": {"300 K": [-349, -165, -40, null], "600 K": [-439, -246, -81, null], "900 K": [-491, -294, -115, null]}, "seebeck_coefficient_by_axis_microvolt_per_K": {"a": {"300 K": [-401, -211, -68, null], "600 K": [-493, -297, -125, null], "900 K": [-548, -351, -168, null]}, "c": {"300 K": [-400, -210, -67, null], "600 K": [-490, -295, -122, null], "900 K": [-544, -347, -163, null]}}, "conductivity_over_relaxation_time_1e18_per_ohm_m_s": {"300 K": [0.057, 0.57, 5.2, null], "600 K": [0.054, 0.54, 5.0, null], "900 K": [0.051, 0.51, 4.8, null]}, "conductivity_over_relaxation_time_by_axis_1e18_per_ohm_m_s": {"a": {"300 K": [0.065, 0.64, 6.0, null], "600 K": [0.061, 0.61, 5.8, null], "900 K": [0.058, 0.58, 5.5, null]}, "c": {"300 K": [0.042, 0.41, 3.8, null], "600 K": [0.039, 0.39, 3.6, null], "900 K": [0.037, 0.36, 3.4, null]}}, "fermi_level_above_the_conduction_band_bottom_eV": {"300 K": [-0.06, 0.01, 0.15, null], "600 K": [-0.17, -0.04, 0.13, null], "900 K": [-0.3, -0.12, 0.1, null]}, "conductivity_mass_in_electron_masses": {"300 K": [0.49, 0.5, 0.54, null], "600 K": [0.52, 0.53, 0.56, null], "900 K": [0.55, 0.56, 0.59, null]}, "seebeck_mass_in_electron_masses": {"300 K": [0.49, 0.49, 0.5, null], "600 K": [0.5, 0.5, 0.51, null], "900 K": [0.51, 0.51, 0.52, null]}, "highest_power_factor_over_relaxation_time_1e10_W_per_m_K2_s": {"300 K": 2.9, "600 K": 7.8, "900 K": 14}, "doping_at_that_power_factor_per_cm3": {"300 K": 3e+19, "600 K": 8e+19, "900 K": 1e+20}, "seebeck_coefficient_at_that_power_factor_microvolt_per_K": {"300 K": -131, "600 K": -136, "900 K": -141}, "gap_of_these_bands_eV": 4.49}, "ground_state": {"method": "r²SCAN", "program": "dft", "energy_above_hull_meV_per_atom": 0, "magnetic_order": "none"}, "notes_on_the_results": {"notes": ["The bands have a gap of 4.49 eV, against a gap of 4.49 eV without spin–orbit coupling.", "Within 0.3 eV of their bottom, the conduction bands have minima at Γ (one valley).", "A null Seebeck coefficient at one doping is where the Fermi level would lie over 0.5 eV beyond the gap, which wasn't calculated."], "on_the_method": {"known_error": "In our only tests with gaps over 1 eV in r²SCAN, on three oxides and TiCoSb, whose gaps reach 2.2 eV, it fell short of all 14 measured coefficients, typically by a third."}}, "run_times": {"this_property": ["r²SCAN+SOC single point with band energies, 2 runs (9 atoms, 5×5×5 k-mesh): 7 s (bands at 57 k-points) and 12 s (bands at 65 k-points) on 16 vCPUs (AMD EPYC).", "r²SCAN+SOC single point with band energies (9 atoms, 5×5×5 k-mesh, bands at 3 k-points): 11 s on 4 vCPUs (AMD EPYC).", "BoltzTraP2, band interpolation and Boltzmann transport (9 atoms, 9 bands, 85 irreducible k-points): 9 s on 4 vCPUs (Intel Xeon).", "BoltzTraP2, band interpolation and search for valleys (9 atoms, 9 bands, 85 irreducible k-points): 5 s on 4 vCPUs (Intel Xeon).", "Together these used 6.7 vCPU-minutes."]}}